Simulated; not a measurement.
{"formula": "AgPbAsO4", "space_group": "P-1", "property": "refractive index and optical absorption", "method": {"name": "r²SCAN by independent particles, moved to HSE06's gap, without excitons, local fields, phonons or spin–orbit coupling", "program": "dft", "known_error": "In our tests on 54 crystals with direct gaps over 1.2 eV, it missed the refractive index measured below the gap by 3% on average, while Abbe numbers were about a quarter too high, and absorption near the edge was often only half the measured."}, "notes": ["If p, d or f levels of Pb form a band edge, spin–orbit coupling mixes them, which can brighten a weak or forbidden transition, though not one that parity forbids, and can shrink the spread between polarisations.", "The onsets share the error of HSE06's gap. In our tests on 80 compounds of Cu or Ag, HSE06 missed the measured gap by 0.35 eV on average, and was usually too narrow.", "Coordinates of k are in the reciprocal axes of the conventional cell.", "The remaining notes are on the crystal's structure and ground state.", "r²SCAN puts Cu's and Ag's filled d levels too high, so such a compound's gap is typically 0.8 to 1.5 eV too narrow, and can close.", "With spin–orbit coupling a gap in r²SCAN is usually too narrow, so it needn't be nearer the real one than the gap without."], "caution": "Some of these results are doubtful; see the notes after them.", "structure": {"cell": {"a": 4.852, "b": 5.839, "c": 7.992, "alpha": 92.18, "beta": 106.69, "gamma": 95.38}, "sites": [["Ag", "2i", 0.1699, 0.3021, 0.4948], ["Pb", "2i", 0.0922, 0.7646, 0.1734], ["As", "2i", 0.4123, 0.7304, 0.8113], ["O", "2i", 0.2165, 0.602, 0.9341], ["O", "2i", 0.211, 0.9082, 0.6746], ["O", "2i", 0.2822, 0.1145, 0.062], ["O", "2i", 0.4937, 0.4797, 0.309]], "relaxed_in": "r²SCAN", "starting_structure": "a calculated one from the Open Quantum Materials Database"}, "values": {"refractive_index_at_long_wavelengths": 2.06, "electronic_permittivity": 4.25, "refractive_index_at_589_nm": 2.13, "refractive_index_at_589_nm_by_polarisation": {"at 43° from a": 2.09, "at 37° from b": 2.13, "at 40° from c": 2.16}, "birefringence_at_long_wavelengths": 0.057, "birefringence_at_589_nm": 0.072, "abbe_number": 22, "onset_of_direct_absorption_at_1_per_μm_eV": 3.73, "onset_above_band_gap_eV": 0.31, "onset_of_direct_absorption_at_10_per_μm_eV": 4.22, "direct_absorption_at_589_nm_per_μm": 0, "efficiency_of_an_ideal_solar_cell_0.5_μm_thick_by_direct_absorption_percent": 0.4}, "ground_state": {"method": "r²SCAN", "program": "dft", "energy_above_hull_meV_per_atom": 0, "magnetic_order": "none"}, "notes_on_the_results": {"notes": ["Every transition is moved up by 0.92 eV, which makes the least direct gap 3.71 eV, as in HSE06. The band gap in HSE06 is 3.42 eV, and without phonons nothing is absorbed between the two.", "The transition across r²SCAN's least direct gap, at a point near k = (0.12, 0.41, −0.59), is weak: its Kane energy 2|p|²/m is 0.01 eV, as a mean over polarisations. The first transition at that point whose mean Kane energy is 1 eV or more lies 0.61 eV higher.", "Some polarisation reaches 1 per μm at 3.71 eV, and at 3.93 eV all of them do, a spread of 0.22 eV. The first polarisation lies at 26° from c and the last at 53° from c, 80° apart.", "Up to 11 eV, the mean ε₂, smoothed by 0.1 eV, has a peak of 5.3 at 6.8 eV.", "Spin–orbit coupling, which is left out, narrows the least direct gap by 0.15 eV, and may move the onsets by as much."]}, "run_times": {"this_property": ["HSE06 single point with band energies (14 atoms, 60 k-points, bands at 9 k-points): 37 s on 16 vCPUs (Intel Xeon).", "r²SCAN single point with independent-particle optics (14 atoms, 90 k-points, 118 bands, k·p interpolation between the k-points): 2.9 min on 4 vCPUs (Intel Xeon).", "r²SCAN single point with independent-particle optics (14 atoms, 90 k-points, 1 k-point for the optics, 24 empty bands): 68 s on 4 vCPUs (Intel Xeon).", "Together these used 26 vCPU-minutes."]}}